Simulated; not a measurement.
{"formula": "Mg3Pd2Ga2", "space_group": "R-3m", "property": "electric field gradients and quadrupole couplings", "method": {"name": "r²SCAN", "program": "our DFT code", "known_error": "In our tests on 74 crystals, 83 quadrupole couplings of various elements lay typically 10% from the measured ones, and within 25% four times in five, though small ones can be far off."}, "notes": ["The gradients are for atoms at rest. Vzz is the tensor's principal value of largest size. A coupling is the size of eQVzz/h, for the isotope's tabulated quadrupole moment Q (Stone, IAEA, INDC(NDS)-0833, 2021). A site's number counts its element's sites in the structure's order.", "The gradient at Pd is what is left of large parts that cancel. In our repeats of gradients over 0.3 × 10²¹ V/m² that passed our other checks, our DFT code's and VASP's sizes differed by over a quarter at 3 of 36 sites of Pd and 12 of 55 of Pt."], "caution": "Some of these results are doubtful; see the notes after them.", "structure": {"cell": {"a": 4.413, "c": 21.22}, "sites": [["Mg", "3a", 0, 0, 0], ["Mg", "6c", 0, 0, 0.1335], ["Pd", "6c", 0, 0, 0.2638], ["Ga", "6c", 0, 0, 0.4002]], "relaxed_in": "r²SCAN", "starting_structure": "a calculated one from the Alexandria database"}, "values": {"sites": {"Mg1": {"Vzz_1e21_V_per_m2": 0.43, "asymmetry": 0.0, "isotope": "25Mg", "quadrupole_coupling_size_MHz": 2.05, "highest_NQR_line_MHz": 0.616}, "Mg2": {"Vzz_1e21_V_per_m2": -0.55, "asymmetry": 0.0, "isotope": "25Mg", "quadrupole_coupling_size_MHz": 2.63, "highest_NQR_line_MHz": 0.789}, "Pd": {"Vzz_1e21_V_per_m2": 5.08, "asymmetry": 0.0, "isotope": "105Pd", "quadrupole_coupling_size_MHz": 81.0, "highest_NQR_line_MHz": 24.3}, "Ga": {"Vzz_1e21_V_per_m2": 9.57, "asymmetry": 0.0, "Vzz_axis": "along c", "isotope": "69Ga", "quadrupole_coupling_size_MHz": 39.6, "highest_NQR_line_MHz": 19.8}}}, "ground_state": {"method": "r²SCAN", "program": "our DFT code", "energy_above_hull_meV_per_atom": 1, "magnetic_order": "none"}, "notes_on_the_results": {"notes": ["By Löwdin's projections, Ga's p orbital along the axis of Vzz holds 0.88 electrons, and the two across it 1.06 each on average. These counts move charge from anions to cations, so they compare only between sites with like neighbours, and to about 0.03 electron. In our tests an imbalance of under 0.2 electron followed the gradient poorly.", "At Mg1, Mg2 and Pd, a coarser mesh of k-points may change the gradient by up to a quarter, or by 0.04 × 10²¹ V/m² where it is small."]}, "run_times": {"this_property": ["Our DFT code, r²SCAN single point with electric field gradients (7 atoms, 4,000 k-points): 10 s on 16 vCPUs (AMD EPYC).", "Our DFT code, r²SCAN single point with electric field gradients (7 atoms, 1,728 k-points): 20 s on 4 vCPUs (AMD EPYC).", "Our DFT code, r²SCAN single point (7 atoms, 864 k-points): 19 s on 4 vCPUs (AMD EPYC).", "Together these used 5.3 vCPU-minutes."]}}